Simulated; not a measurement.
{"formula": "W2O3I4", "space_group": "P2/m", "property": "magnetic moments under pressure", "method": {"name": "r²SCAN+U+rVV10 (U = 3 eV on W), from cells of slightly less and more volume with the shape and atoms relaxed, at 0 K", "program": "dft", "known_error": "In our tests of r²SCAN on three strongly magnetic metals, the net moment's fall with pressure was within 12% of the measured one in two of them, but three times too small in YFe₂, and in 29 crystals whose d ln m/d ln V was 1 or more, another meta-GGA found no magnetic order in half, and typically differed by a factor of two in the rest."}, "notes": ["Its molecules, chains or layers are only weakly bound to one another, so the modulus, and any slope per GPa, is rough.", "The values leave out spin–orbit coupling.", "The remaining notes are on the crystal's structure and ground state.", "The magnetic orders were compared without spin–orbit coupling, which is strong on W, and can change which is lowest.", "r²SCAN+U+rVV10 can choose the wrong magnetic order, or give one to a crystal that really has none.", "A U can give moments to a compound with one d electron that really has none, as it does the metal SrVO₃, and VO₂, whose ions really pair."], "caution": "The crystal's structure or ground state is in some doubt; see the notes after the results.", "values": {"log_moment_slope_with_log_volume": 0.28, "hydrostatic_bulk_modulus_GPa": 31.7}, "structure": {"cell": {"a": 7.614, "b": 3.81, "c": 8.823, "beta": 111.54}, "sites": [["W", "1a", 0, 0, 0], ["W", "1d", 0.5, 0, 0], ["O", "1b", 0, 0.5, 0], ["O", "2m", 0.2599, 0, 0.9996], ["I", "2m", 0.1406, 0, 0.3327], ["I", "2n", 0.3943, 0.5, 0.7492]], "relaxed_in": "r²SCAN+U+rVV10 (U = 3 eV on W)", "starting_structure": "a calculated one from the Open Quantum Materials Database"}, "ground_state": {"method": "r²SCAN+U+rVV10", "program": "dft", "energy_above_hull_meV_per_atom": 57, "magnetic_order": "antiferromagnetic"}, "notes_on_the_results": {"notes": ["With 2% less and more volume (steps of 0.02 in ln V), and the shape and atoms relaxed, in the same magnetic order, the pressure changes by +0.72 and −0.54 GPa, which is a bulk modulus of 31.7 GPa. Each 1% of volume changes a by 0.09%, b by 0.12% and c by 0.83%, and the angles too.", "The integral of the spin density's size, which is 0.27 μB per atom, changes by −0.59% when squeezed and by +0.52% when stretched, so d ln m/d ln V is 0.28.", "The remaining notes are on the crystal's structure and ground state.", "The crystal's relaxation began in space group C2/m with 18 atoms in the primitive cell, and ended within 0.03 Å of the higher symmetry of space group P2/m.", "A U works against bonds between atoms of Mo or W, and favours moments in their place. In this crystal, atoms of Mo or W have moments, and their polyhedra share edges or faces. Not all such neighbours really bond. But if these do, their moments, their couplings and the gap may be false, and a form with shorter bonds may be more stable. An oxide may also seem much more stable than it is: of 36 with such moments, the U lowered the energy above the hull in 28, and by over 100 meV per atom in 11.", "The crystal comes out as a metal with its U, which suits insulators: a U favours moments, and an order of charges or orbitals that would open a gap can be missed.", "Spin–orbit coupling takes the ground state's density of states at the Fermi level from 0.08 to 0.10 per eV per atom."]}, "run_times": {"this_property": ["r²SCAN+U+rVV10 relaxation in a fixed cell, 9 runs (36 atoms, 96 k-points, spin-polarised): from 2.1 min (4 steps) to 4.2 min (3 steps) on 16 vCPUs, summing to 28 min."]}}